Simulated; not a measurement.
{"material": "amorphous HfAl₂O₅", "defect": "Zr in place of Al", "method": "These results are calculated by density functional theory, in the hybrid HSE06 unless a key names another functional. The film is modelled by 6 periodic cells, with no surface, which were chosen from 8 for a low energy and a wide gap. First the learned potential PET-MAD-S 1.6 quenched them from the melt at about 70 K/ps, with springs to keep hot anions from pairing. r²SCAN then aged each by keeping whichever of over 100 local disturbances lowered it, and r²SCAN+rVV10 relaxed it to zero stress. Plain r²SCAN then relaxed its atoms once more. Each site is a random Al atom of a cell. The film only relaxes about the defect, and isn't melted or annealed with it, so an impurity that was there during growth may be bonded otherwise. Our plane-wave PAW DFT code relaxed each charge at fixed volume and spin, first in r²SCAN (500 eV) from distorted starts and from the neighbouring charges' structures, and then in HSE06 (450 eV) from the best of those, at the k-point (¼, ¼, ¼), with Γ too for the band edges. Spin–orbit coupling and zero-point motion are left out. Charged cells have Kumagai and Oba's correction, and vertical levels that of Gake et al., both in our own code, with the film's dielectric constants from perturbation theory in r²SCAN, at Γ in one to three of its cells.", "known_error": "In our tests, mostly on vacancies, H and main-group guests in oxides and nitrides, a site's thermodynamic level in HSE06 moved by 0.05 eV in VASP at the same structures (root mean square), by 0.2 in a cell four times as large, and by 0.2 with 60% more starts, which moved a mean of six sites by 0.1. Most hardly moved, and a few by 1 eV or more. Those starts moved HSE06's vertical levels by 0.4 eV, and formation energies in both HSE06 and r²SCAN by 0.2, apart from two sites in Si₃N₄. Where we compared them, HSE06's gaps of such cells lay from about 1.5 eV under measured ones (SiO₂ and AlN) to about 1 over (Nb₂O₅), so whether a level near an edge is in a real film's gap isn't settled.", "check_against_measurements": "In HSE06, eleven vertical levels in amorphous oxides were 0.9 eV from measured absorption, photoemission and detrapping energies (root mean square), which misses our bar of 0.6, though an absorption also has the attraction that these leave out. The error in a change was 1.2 eV, against 2.1 for predicting none. HSE06's thermodynamic levels in two silicate glasses failed against redox potentials in melts: under 80% of pairs were in order, and changes were worse than predicting none. A melt compensates each charge and these cells don't, and the errors follow the defect's charge, by about 1 eV for each unit.", "definitions": "A level is the Fermi level at which two relaxed charges are equal in energy, whatever barrier lies between them. A vertical level keeps the atoms of its first charge, and has no attraction between electron and hole. Each method's edges are its own highest filled and lowest empty levels of the same cell with nothing added. They can be tail states, and they and the film's own traps can lie on the miscoordinated atoms that a fast quench leaves. U is the level at which a charge gains an electron less that at which it loses one. It is given only at sites where every carrier is on or beside the defect, and the spin on the Zr changes in both steps with no bond between anions made or broken, so its mean needn't be the difference of the mean levels. A carrier counts as spread if under about half of it lies in a sphere of 15 atoms' volume. So small a cell can't hold a shallow, hydrogen-like state. A state with no unpaired electron is spin-restricted. Each method has its own state of each charge, which is the lowest that it found, except that one with a spread carrier has to be 0.7 eV lower to count, and one with a carrier trapped elsewhere 0.5 eV. Charges that weren't tried can be lower, as the film itself can trap further carriers. A bond is any contact within 0.45 Å of the covalent radii's sum that no third atom bridges at over 80°. Formation energies have the Fermi level at the method's own valence edge, and exchange atoms with ω-Zr and fcc Al. They leave out what the glass itself gained, where undoing the defect shows a gain. If the Zr held all the change, its formal valence would be the charge plus 3. An atom's spin or share is that in its Voronoi cell.", "charges_tried": ["+1", "0", "−1"], "site": "4 of 6", "place_angstrom": [4.8, 0.83, 2.6], "bonds_of_the_Al_that_was_there_in_r2scan": "O at 1.72, O at 1.76, O at 1.78, O at 1.81 Å", "the_host_cells_atoms_by_number_of_bonds_in_r2scan": {"Al": {"4": 11, "5": 14, "6": 3}, "Hf": {"5": 1, "6": 5, "7": 7, "8": 1}, "O": {"3": 56, "4": 14}}, "structure_before_relaxing_made_from_the_r2scan_host": {"lattice_angstrom": [[10.934, -0.14, -0.253], [-0.141, 10.723, 0.307], [-0.256, 0.307, 10.741]], "positions_angstrom": {"Al1": [0.9, 2.64, 5.91], "Al2": [6.84, 1.38, 4.79], "Al3": [3.0, 7.56, 7.32], "Al4": [10.13, 5.94, 3.9], "Al5": [8.46, 6.09, 8.1], "Al6": [3.9, 10.09, 0.85], "Al7": [1.89, 6.0, 2.63], "Al8": [7.35, 5.9, 5.12], "Al9": [3.39, 3.3, 1.44], "Al10": [8.33, 7.01, 1.86], "Al11": [2.04, 9.38, 3.43], "Al12": [5.08, 3.22, 9.23], "Al13": [4.95, 5.26, 10.71], "Al14": [5.94, 6.22, 2.27], "Al15": [8.97, 0.22, 1.01], "Al16": [9.82, 8.04, 5.86], "Al17": [10.55, 1.04, 7.69], "Al18": [1.89, 9.73, 9.58], "Al19": [10.2, 8.96, 8.16], "Al20": [4.28, 7.53, 0.59], "Al21": [3.01, 4.69, 5.43], "Al22": [5.06, 3.91, 3.64], "Al23": [5.84, 6.25, 7.98], "Al24": [6.7, 0.94, -0.03], "Al25": [0.56, 5.75, 6.93], "Al26": [4.24, 2.04, 6.36], "Al27": [8.37, 3.32, 3.87], "Hf28": [4.0, 7.22, 4.4], "Hf29": [5.2, 9.39, 6.72], "Hf30": [0.33, 3.38, 2.32], "Hf31": [2.12, 2.41, 9.11], "Hf32": [7.44, 0.82, 7.65], "Hf33": [1.56, 6.05, 10.22], "Hf34": [10.25, 0.5, 3.95], "Hf35": [8.27, 3.82, 0.59], "Hf36": [10.69, 8.16, 0.79], "Hf37": [6.69, 8.68, 10.14], "Hf38": [0.94, 0.61, 0.81], "Hf39": [10.09, 3.58, 8.93], "Hf40": [7.44, 9.19, 4.22], "Hf41": [1.86, 10.45, 6.56], "O42": [3.47, 10.21, 2.67], "O43": [1.66, 6.58, 8.1], "O44": [9.22, 10.41, 8.23], "O45": [0.13, 1.85, 9.86], "O46": [1.21, 11.11, 8.51], "O47": [4.93, 4.64, 1.82], "O48": [6.63, 3.05, 3.89], "O49": [6.11, 0.31, 3.58], "O50": [8.25, 7.4, 5.01], "O51": [1.39, 4.44, 6.02], "O52": [7.1, 5.65, 6.84], "O53": [1.16, 10.37, 4.58], "O54": [1.91, 2.19, 1.54], "O55": [6.97, 10.4, 6.09], "O56": [7.01, 7.81, 2.64], "O57": [2.44, 1.8, 5.98], "O58": [3.19, 5.27, 3.77], "O59": [5.22, 0.73, 0.87], "O60": [6.11, 3.84, 10.69], "O61": [9.22, 3.45, 2.39], "O62": [10.06, 10.07, 0.39], "O63": [6.19, 1.78, 9.06], "O64": [8.75, 7.68, 0.3], "O65": [9.27, 7.61, 7.56], "O66": [0.29, 8.8, 9.83], "O67": [1.02, 6.71, 1.07], "O68": [3.43, 6.35, 10.47], "O69": [-0.01, 1.0, 6.14], "O70": [8.74, 4.92, 4.53], "O71": [2.76, 9.15, 8.17], "O72": [6.19, 1.91, 6.39], "O73": [0.29, 9.06, 6.97], "O74": [4.41, 7.23, 2.35], "O75": [7.53, 10.19, 0.2], "O76": [0.53, 2.8, 7.7], "O77": [6.3, 9.81, 8.47], "O78": [2.5, 0.6, 10.35], "O79": [4.18, 0.24, 6.24], "O80": [8.42, 4.79, 9.39], "O81": [3.49, 6.19, 6.14], "O82": [5.21, 9.02, 0.2], "O83": [3.61, 3.36, 10.44], "O84": [7.11, 7.07, 8.9], "O85": [5.04, 4.98, 8.83], "O86": [10.49, 1.15, 1.88], "O87": [10.36, 3.62, 0.23], "O88": [-0.1, 6.77, 5.61], "O89": [3.15, 8.67, 5.77], "O90": [0.32, 2.59, 4.22], "O91": [8.98, 2.14, 7.96], "O92": [8.61, 1.71, 4.59], "O93": [10.08, 5.15, 7.61], "O94": [7.62, 5.42, 1.79], "O95": [0.99, 9.52, 2.05], "O96": [8.11, 1.76, 0.65], "O97": [5.64, 8.34, 5.02], "O98": [4.2, 2.47, 2.83], "O99": [4.32, 3.54, 5.32], "O100": [2.15, 4.62, 1.44], "O101": [9.31, 9.54, 5.07], "O102": [4.77, 7.62, 7.74], "O103": [9.88, 7.18, 2.62], "O104": [5.92, 6.62, 0.36], "O105": [5.86, 5.68, 4.08], "O106": [2.15, 7.62, 3.52], "O107": [1.23, 4.25, 9.55], "O108": [3.85, 2.57, 8.04], "O109": [8.52, 10.3, 2.91], "O110": [0.46, 5.19, 3.32], "O111": [2.63, 8.92, 11.02], "Zr112": [4.8, 0.83, 2.6]}}, "gap_in_hse06_ev": 5.54, "gap_in_r2scan_ev": 4.41, "levels": [{"charges": "+1/0", "above_valence_edge_in_hse06_ev": 4.67, "below_conduction_edge_in_hse06_ev": 0.87, "above_valence_edge_in_r2scan_ev": 3.83}, {"charges": "0/−1", "above_valence_edge_in_hse06_ev": 4.97, "below_conduction_edge_in_hse06_ev": 0.56, "above_valence_edge_in_r2scan_ev": 4.13}], "vertical_levels": [{"from_charge": "0", "to_charge": "+1", "above_valence_edge_in_hse06_ev": 3.28, "below_conduction_edge_in_hse06_ev": 2.26}, {"from_charge": "−1", "to_charge": "0", "above_valence_edge_in_hse06_ev": 3.34, "below_conduction_edge_in_hse06_ev": 2.2}], "u_by_charge_in_hse06_ev": {"0": 0.31}, "states_in_hse06": [{"charge": "+1", "unpaired_electrons": 0, "lowest_of_the_charges_tried_at_fermi_levels": "below 4.67 eV", "formation_energy_in_r2scan_ev": -2.14, "correction_included_in_hse06_ev": 0.35, "bonds_of_the_added_Zr": "O at 1.93, O at 1.97, O at 2.01, O at 2.13, O at 2.19 Å", "unpaired_electrons_tried_in_either_method": [0], "starts": {"HSE06": 1, "r²SCAN": 9}, "largest_force_ev_per_angstrom": 0.027, "relaxed_positions_of_atoms_that_moved_over_0.15_angstrom": {"Al2": [6.92, 1.34, 4.95], "Al11": [1.91, 9.28, 3.45], "Hf29": [5.17, 9.51, 6.62], "Hf32": [7.42, 0.82, 7.82], "Hf41": [1.67, 10.4, 6.55], "O42": [3.4, 10.0, 2.72], "O49": [6.51, 0.28, 3.5], "O57": [2.48, 1.69, 6.11], "O59": [5.16, 0.7, 1.05], "O71": [2.84, 9.32, 8.08], "O72": [6.24, 1.93, 6.54], "O79": [4.53, 0.52, 5.3], "O81": [3.4, 6.3, 6.08], "O98": [4.08, 2.64, 2.92], "O109": [8.69, 10.18, 2.85], "Zr112": [4.68, 0.77, 3.13]}}, {"charge": "0", "unpaired_electrons": 1, "carriers": "on or beside the defect", "lowest_of_the_charges_tried_at_fermi_levels": "above 4.67 eV and below 4.97 eV", "formation_energy_in_r2scan_ev": 1.7, "bonds_of_the_added_Zr": "O at 1.98, O at 2.00, O at 2.09, O at 2.16, O at 2.76 Å", "atoms_with_most_spin": [{"atom": "Zr112", "spin": 0.65}], "other_minima": [{"uncorrected_energy_over_this_in_hse06_ev": -0.15, "unpaired_electrons": 1, "carriers": "some trapped elsewhere in the film"}], "unpaired_electrons_tried_in_either_method": [1], "starts": {"HSE06": 2, "r²SCAN": 13}, "largest_force_ev_per_angstrom": 0.021, "relaxed_positions_of_atoms_that_moved_over_0.15_angstrom": {"Al11": [1.92, 9.27, 3.44], "O42": [3.38, 9.97, 2.7], "O49": [6.46, 0.15, 3.56], "O59": [5.16, 0.73, 1.02], "O71": [2.84, 9.26, 8.11], "O79": [4.28, 0.3, 5.79], "O98": [3.96, 2.7, 2.93], "O109": [8.69, 10.17, 2.88], "Zr112": [4.67, 0.84, 3.11]}}, {"charge": "−1", "unpaired_electrons": 0, "carriers": "on or beside the defect", "lowest_of_the_charges_tried_at_fermi_levels": "above 4.97 eV", "formation_energy_in_r2scan_ev": 5.83, "correction_included_in_hse06_ev": -0.08, "bonds_of_the_added_Zr": "O at 1.98, O at 1.98, O at 2.02, O at 2.17, Al at 3.38 Å", "other_minima": [{"uncorrected_energy_over_this_in_hse06_ev": -0.16, "unpaired_electrons": 2, "carriers": "some trapped elsewhere in the film"}], "unpaired_electrons_tried_in_either_method": [0, 2], "starts": {"HSE06": 2, "r²SCAN": 15}, "largest_force_ev_per_angstrom": 0.033, "relaxed_positions_of_atoms_that_moved_over_0.15_angstrom": {"Al26": [4.34, 1.95, 6.22], "O42": [3.4, 10.03, 2.74], "O49": [6.54, 0.17, 3.32], "O57": [2.52, 1.72, 5.82], "O71": [2.65, 9.02, 8.24], "O72": [6.34, 2.01, 6.51], "O79": [4.12, 0.21, 6.82], "O98": [4.03, 2.7, 2.88], "O109": [8.79, 10.09, 2.88], "Zr112": [4.7, 0.84, 3.05]}}]}